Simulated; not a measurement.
{"formula": "Ni3VTe2Se2", "space_group": "Cmm2", "property": "surface energy and work function", "of": {"face": "(0 0 1)", "terminations": ["half a plane of Ni, with 2 Te at 1.38 Å beneath it as cut", "half a plane of Ni, with 2 Se at 1.36 Å beneath it as cut"]}, "method": {"name": "r²SCAN on a slab", "program": "dft", "known_error": "In our r²SCAN tests on four faces of Fe and Ni, work functions were 0.25 to 1.0 eV too low, and Fe's mean surface energy matched measurement; other magnets' are untested."}, "notes": ["The slab was started in the crystal's magnetic order, and no other was tried at the face.", "The surface stress is rough: in our test on one face of a metal, it went from 0.8 to 1.9 N/m with the mesh and the thickness.", "The moments are sizes, for each element's outermost atoms, however deep those lie. Each is within a sphere whose radius is about 0.4 of its atom's shortest bond, so a change in that bond at the face changes the value by that alone.", "The cut leaves half of one plane on each side, and a face that ends in a whole plane can have very different values.", "The slab's two sides differ, so its energy and stress are their means, and any pair of numbers is in the order of the terminations.", "The slab is bare and stoichiometric. A learned potential (PET-OMat) chose its cut and starting positions, from which r²SCAN relaxed it, with its middle held. A reconstruction may have been missed, and no other thickness was tried.", "The values leave out spin–orbit coupling.", "The remaining notes are on the crystal's structure and ground state.", "Without a U, r²SCAN can turn an insulating sulfide or selenide with moments into a metal, as r²SCAN did GaV₄S₈ in our tests, though most such metals had no gap in HSE06 either.", "r²SCAN can give a metal moments that are too large, or that the real one lacks, and can choose the wrong order."], "structure": {"cell": {"a": 7.87, "b": 7.894, "c": 5.569}, "sites": [["Ni", "2a", 0, 0, 0], ["Ni", "4c", 0.25, 0.25, 0.4735], ["V", "2a", 0, 0, 0.4885], ["Te", "4e", 0, 0.2641, 0.7519], ["Se", "4d", 0.2425, 0, 0.2449]], "relaxed_in": "r²SCAN", "starting_structure": "a calculated one from the Open Quantum Materials Database", "slab": {"atoms": 32, "thickness_A": 11.1, "surface_cell": {"a": 5.57, "b": 11.15, "gamma": 89.8}}}, "values": {"mean_surface_energy_J_per_m2": 0.6, "work_function_eV": [4.42, 4.45], "mean_tensile_surface_stress_averaged_over_directions_N_per_m": 0.0, "outer_atoms_move_out_from_slab_middle_A": [{"Ni": -0.46}, {"Ni": -0.31}], "moment_within_spheres_of_topmost_atoms_μB": [{"Ni": 0.38, "V": {"least": 0.02, "greatest": 0.45}}, {"Ni": 0.61, "V": {"least": 0.15, "greatest": 0.52}}], "their_moment_within_spheres_in_the_crystal_μB": [{"Ni": 0.54, "V": 0.49}, {"Ni": 0.54, "V": 0.49}]}, "ground_state": {"method": "r²SCAN", "program": "dft", "energy_above_hull_meV_per_atom": 74, "magnetic_order": "ferromagnetic"}, "notes_on_the_results": {"notes": ["The cut breaks 3.2 Ni–Se (2.35 Å), 3.2 Ni–Te (2.50 Å) and 3.2 Ni–V (2.72 to 2.85 Å) bonds per nm², for the two new faces together.", "Another cut of this face gives 0.59 J/m², as the mean of its two sides."]}, "run_times": {"this_property": ["The learned potential PET-OMat, first guess at the structure, which DFT may not use (8 atoms): 9 s on 4 vCPUs (AMD EPYC).", "The learned potential PET-OMat, screening and relaxations of candidate slabs, 4 runs (at most 96 atoms): from 58 s (1 face) to 7.5 min (12 faces) on 16 vCPUs (AMD EPYC), summing to 14 min.", "r²SCAN relaxation in a fixed cell, 5 runs (spin-polarised, cell with vacuum): from 56 s (16 atoms, 49 k-points, 4 steps) to 23 min (32 atoms, 28 k-points, 37 steps) on 16 vCPUs (Intel Xeon), summing to 52 min.", "r²SCAN single point, 10 runs (spin-polarised): from 57 s (8 atoms, 1,200 k-points) to 5.3 min (32 atoms, 50 k-points, cell with vacuum) on 16 vCPUs, summing to 30 min.", "Together these used 26 vCPU-hours.", "These runs were for 5 cuts of its faces together."]}}